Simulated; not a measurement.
{"formula": "HgI2", "space_group": "I4_1/amd", "property": "relaxed structure and formation energy", "method": {"name": "r²SCAN+rVV10", "program": "dft", "known_error": "On layered crystals in our tests, it missed measured formation enthalpies by 0.08 eV per atom and volumes by 1.9% on average. Its competing phases and elements may have used any of our builds. Put on one zero, their energies agreed within 0.13 meV per atom in nine of ten, but about one magnetic run in fifty ended in another state."}, "notes": ["A learned potential took the relaxation's first steps, and DFT finished it. No distortion of lower symmetry was looked for, except any that an order of spins or orbitals brings, so the crystal may be unstable against one.", "The values with spin–orbit coupling rest on a further run, with no atom moved. All the others leave it out.", "The hull is built from a list of measured and predicted phases of these elements, in the same method. Most of those were relaxed by a learned potential and then loosely by DFT, which in a few left the potential's cell as it was.", "A label such as I1 counts that element's sites, in the structure's order.", "The gap of a halide in r²SCAN+rVV10 is typically 25 to 35% too narrow, by our tests.", "With spin–orbit coupling a gap in r²SCAN+rVV10 is usually too narrow, so it needn't be nearer the real one than the gap without."], "caution": "Some of these results are doubtful; see the notes after them.", "values": {"formation_energy_eV_per_atom": -0.327, "energy_above_hull_meV_per_atom": 0, "cohesive_energy_eV_per_atom": 1.54, "band_gap_eV": 1.55, "gap_is_direct": true, "least_direct_gap_eV": 1.55, "density_g_per_cm3": 6.25, "volume_Å3_per_atom": 40.23, "magnetic_order": "none", "formation_energy_with_spin_orbit_eV_per_atom": -0.328, "band_gap_with_spin_orbit_eV": 1.27, "least_direct_gap_with_spin_orbit_eV": 1.27, "dimensions_of_bonding": 2, "is_polar": false, "nearest_neighbours_Å": {"Hg–I": 2.81}, "neighbours": {"Hg": "4 I (1 at 2.81, 2 at 2.82 and 1 at 2.84 Å) [HgI₄ tetrahedron, angles 103 to 113°]", "I1": "2 Hg at 2.81 Å (102° apart)", "I2": "2 Hg at 2.84 Å (104° apart)", "I3": "2 Hg at 2.82 Å (102° apart)"}, "lowest_mixture_of_other_formulas": [{"formula": "HgI3", "space_group": "C2", "share_of_atoms": 0.533, "formation_energy_eV_per_atom": -0.241, "structure_is_from": "OQMD"}, {"formula": "Hg3I4", "space_group": "C2/m", "share_of_atoms": 0.467, "formation_energy_eV_per_atom": -0.286, "structure_is_from": "Alexandria"}], "energy_above_that_mixture_meV_per_atom": -65}, "measured": ["Measured at 200 K: a = 8.786 Å and c = 24.667 Å (Hostettler et al., Acta Crystallographica B, 2002; COD 2103469). The relaxed volume is 1.4% larger. In the measured cell, the relaxed fractional coordinates put every atom within 0.07 Å of its measured place.", "Measured on HgI2 (P42/nmc): band gap 2.13 eV.", "Measured on HgI2 (red, P42/nmc): band gap 2.2 eV (approximate value).", "Measured on HgI2 (α, tetragonal): band gap 2.13 eV (direct).", "Measured on HgI2 (P42/nmc): band gap 2.15 eV (298 K, direct).", "Measured on HgI2 (tetragonal, P42/nmc): band gap 2.13 eV (300 K, direct).", "Measured on HgI2 (tetragonal (red), P42/nmc): band gap 2.1 eV (single crystal).", "Measured on HgI2 (P42/nmc): cohesive energy 1.31 eV per atom (heats of formation).", "Measured on HgI2 (P42/nmc): cohesive energy 91.1 kcal/mol (298 K).", "Measured on HgI2 (P42/nmc): density 6271 kg/m³.", "Measured on HgI2 (α, tetragonal, P42/nmc): density 6.4 g/cm³.", "Measured on HgI2 (P42/nmc): density 6360 kg/m³ (298 K).", "Measured on HgI2 (α (red, tetragonal), P42/nmc): formation enthalpy -105.4 kJ/mol, or -0.3641 eV/atom (298.15 K).", "Measured on HgI2 (tetragonal, P42/nmc): formation enthalpy -105.4 kJ/mol (298 K).", "Measured on HgI2 (P42/nmc): formation enthalpy -25.3 kcal/mol (298 K).", "Measured: volume 39.67 Å³/atom (200 K, diffraction).", "Measured: volume 39.68 Å³/atom (diffraction)."], "structure": {"origin_choice": 2, "cell": {"a": 8.834, "c": 24.74}, "sites": [["Hg", "16h", 0, 0.0041, 0.3116], ["I", "8e", 0, 0.25, 0.2399], ["I", "8e", 0, 0.25, 0.7587], ["I", "16g", 0.2357, 0.4857, 0.875]], "relaxed_in": "r²SCAN+rVV10", "before_relaxation": {"source": "a measured one from the Crystallography Open Database", "space_group": "I4_1/amd", "origin_choice": 2, "cell": {"a": 8.786, "c": 24.667}, "sites": [["Hg", "16h", 0, 0.0021, 0.3123], ["I", "8e", 0, 0.25, 0.2424], ["I", "8e", 0, 0.25, 0.7575], ["I", "16g", 0.2358, 0.4858, 0.875]]}}, "notes_on_the_results": {"notes": ["Through its 4 I, Hg shares corners with 4 Hg (Hg–I–Hg 102 to 104°).", "The strongest bonds, judged by their lengths, form layers, and the shortest contact between those is I–I at 4.12 Å.", "The formation energy is relative to solid Hg and solid I₂.", "Another structure of this formula, a measured one (COD 1535615) in space group Cmc2_1, lies 5 meV per atom below the crystal, which counts as a tie, and its volume is about 2% smaller.", "No moments survive from a start with parallel spins.", "The band gap is direct, at Γ.", "Its band edges weren't searched for again with spin–orbit coupling, so its gap with that may be too wide."]}, "run_times": {"relaxation_and_ground_state": ["r²SCAN+rVV10 single point, 2 runs (24 atoms, 9 k-points): 26 s and 42 s (spin-polarised) on 4 vCPUs (Intel Xeon).", "r²SCAN+rVV10 relaxation, 2 runs (24 atoms): 18 s (9 k-points, 6 steps) and 19 s (36 k-points, 2 steps) on 16 vCPUs (Intel Xeon).", "r²SCAN+rVV10 single point with band energies (24 atoms, 9 k-points, bands at 31 k-points): 40 s on 16 vCPUs (Intel Xeon).", "r²SCAN+rVV10 single point with band energies (24 atoms, 9 k-points, bands at 3 k-points): 27 s on 4 vCPUs (Intel Xeon).", "r²SCAN+rVV10+SOC single point with band energies (24 atoms, 9 k-points, bands at 9 k-points): 56 s on 16 vCPUs (Intel Xeon).", "Together these used 42 vCPU-minutes."]}}